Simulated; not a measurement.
{"formula": "K2Ca6Si4O15", "space_group": "P2/c", "property": "point defect", "of": {"defect": "O vacancy", "site": ["O", "4g", 0.2935, 0.4937, 0.9867]}, "method": {"name": "r²SCAN supercell at one k-point, searched from several starting structures in PBEsol, corrected for its size, and set against HSE06's band edges", "program": "VASP 6.6.1, with our DFT code for the band edges and the permittivity, and pydefect 0.10.1 for the correction", "known_error": "Seven anion vacancies' levels were 0.6 eV from measured ones on average; formation energies were 0.5 eV off for Schottky and Frenkel pairs, nearly all in halides, and a like calculation of neutral oxygen vacancies was 0.8 eV off."}, "notes": ["The remaining notes are on the crystal's structure and ground state.", "The gap in r²SCAN is typically 20 to 30% too narrow, by our tests."], "caution": "Some of these results are doubtful; see the notes after them.", "values": {"host_band_gap_eV": 6.66, "stable_charges": [2, 0], "further_charges_may_be_stable": true, "transition_levels": [{"charges": "+2/0", "above_valence_band_eV": 3.83, "below_conduction_band_eV": 2.83}], "formation_energy_with_fermi_level_at_valence_band_top_eV": {"+2": -6.22, "+1": -1.99, "0": 1.43}, "formation_energy_with_fermi_level_in_mid_gap_eV": 0.43, "growth_for_these_energies": {"favours_the_defect": "most", "chemical_potentials_from_elements_at_0_K_eV": {"O": -5.03}, "in_equilibrium_with": ["elemental K", "solid Ca₂SiO₄ from the Materials Project", "solid KSi from the Materials Project"]}, "opposite_growth": {"chemical_potentials_from_elements_at_0_K_eV": {"O": -1.1}, "in_equilibrium_with": ["O₂ gas at 1000 K and 1 bar"], "adds_to_formation_energy_eV": 3.93}, "capture_of_a_carrier": {"charge_before": 0, "captures": "hole", "zero_phonon_line_eV": 3.41, "relaxation_energy_eV": 1.34, "mean_phonon_energy_meV": 69, "huang_rhys_factor": 19.4, "classical_barrier_to_nonradiative_capture_eV": 0.8, "emission_peak_if_radiative_eV": 2.07, "emission_width_at_300_K_eV": 0.77}}, "structure": {"cell": {"a": 7.381, "b": 5.544, "c": 17.156, "beta": 90.33}, "sites": [["K", "4g", 0.0265, 0.2474, 0.417], ["Ca", "2e", 0, 0.7034, 0.25], ["Ca", "2f", 0.5, 0.6505, 0.25], ["Ca", "4g", 0.2455, 0.261, 0.5909], ["Ca", "4g", 0.4898, 0.2342, 0.4194], ["Si", "4g", 0.2241, 0.2114, 0.2369], ["Si", "4g", 0.2673, 0.2492, 0.9341], ["O", "2e", 0, 0.2574, 0.25], ["O", "4g", 0.0726, 0.252, 0.8876], ["O", "4g", 0.2464, 0.072, 0.7156], ["O", "4g", 0.2751, 0.0256, 0.9979], ["O", "4g", 0.2732, 0.3903, 0.1646], ["O", "4g", 0.2935, 0.4937, 0.9867], ["O", "4g", 0.3224, 0.3141, 0.3129], ["O", "4g", 0.4473, 0.2075, 0.8806]], "relaxed_in": "r²SCAN", "starting_structure": "a calculated one from the Open Quantum Materials Database"}, "ground_state": {"method": "r²SCAN", "program": "our DFT code", "energy_above_hull_meV_per_atom": 0, "magnetic_order": "none"}, "notes_on_the_results": {"notes": ["Charges from +2 to 0 were calculated, in a supercell of 108 atoms whose images lie 9.2 Å apart. There, at one mean-value k-point, away from Γ, VASP relaxed eight defect structures with PBEsol, and then, with r²SCAN, the best at each charge that the defect held. A relaxation stops, often at its first step in the second functional, once it is predicted to gain under 4 meV more in the first or 8 meV in the second, and that gain is counted. One that runs out of steps may have up to 50 meV left. The size correction (after Kumagai and Oba) uses a static permittivity of 8.8 to 10.5 by axis. Of three sites it is on the one that is lowest at a charge of +2, by 1.36 and 2.03 eV in PBEsol. Its other charges were started only there, and on another site its levels may differ. Of the eight sites that O has, only three were calculated.", "Aligned by the mean electrostatic potential, HSE06's valence-band top lies 0.80 eV below r²SCAN's, and its conduction-band bottom 0.21 eV above r²SCAN's, whose gap is 5.65 eV with the supercell's settings. Unless it is said below, a deep level stays put while those edges move, so its depth changes by that edge's shift.", "The level (+2/0) takes more than one electron at once (negative U), and there the charge +1 lies 0.41 eV higher.", "At a charge of +2, one O atom nearby moves 1.2 Å towards the site, and then has 2 Si at 1.68 to 1.75 Å and 1 Ca at 2.37 Å, while one other O atom moves 0.6 Å towards the site. At a charge of 0, its nearest Si (at first 1.64 Å away) moves about 0.2 Å inwards.", "At a charge of 0 the defect can capture a hole from the valence-band top, which frees 3.41 eV. The atoms then move, by 2.4 amu^½ Å in mass-weighted distance, and give 1.34 eV to phonons, so the emission peaks at 2.07 eV. Of that relaxation, 0.32 eV is the correction for the cell's size, mostly for the ions' polarisation beyond it. The motion and its forces are only those within the cell. By the forces that set off that motion, the phonons' mean energy is 69 meV, and so the Huang–Rhys factor is 19. That makes the band 0.72 eV wide at half its height in the cold, and 0.77 eV at 300 K. The two states' parabolas cross 0.80 eV up, which is the classical barrier to capture without light. Any error in HSE06's gap passes into these energies. This capture is at the level (+1/0), 3.41 eV above the valence-band top and 3.24 eV below the conduction-band bottom. That isn't among the levels above, since the state at a charge of +1 misses being stable by 0.41 eV where it comes nearest. In that state, with one unpaired electron and 77% of the atoms' spin on one Si and three O, its nearest Si (at first 1.64 Å away) moves about 0.05 Å outwards. Stiff modes rule the phonons' mean energy, so the Huang–Rhys factor is a lower bound. The hole is taken from its band's edge, though by this method it first traps itself in this crystal, by 0.96 eV, which would lower the zero-phonon line by as much. In our tests in GaN, this method's emission peaks were 0.15 to 0.9 eV too low.", "No run was made at a negative charge, since the search stops where PBEsol shows no level of the defect's own for more electrons, so such a state isn't ruled out.", "O₂ is taken as no richer than at 1000 K and 1 bar, and all else is at 0 K. With the Fermi level less than 3.11 eV above the valence-band top its energy is below zero, so it would form until it had pushed the Fermi level back.", "Only the nearest neighbours are listed, so longer bonds may be left out. HSE06 often makes so wide a gap too narrow, by a few tenths of an eV or, in the widest, by over 2 eV, so levels may lie further from one edge or both than is given, and one just inside the true gap may be missed. The edges' error also passes into the formation energies of charged states, and of those with a shallow or localised carrier."]}, "run_times": {"this_property": ["Our DFT code, r²SCAN single point (54 atoms, 12 k-points): 25 s on 4 vCPUs (AMD EPYC).", "Our DFT code, HSE06 single point with band energies (54 atoms, 8 k-points, bands at 3 k-points): 7.2 min on 16 vCPUs (AMD EPYC).", "Our DFT code, r²SCAN single point with band energies (54 atoms, 24 k-points, bands at 4 k-points): 17 s on 16 vCPUs (AMD EPYC).", "Our DFT code, r²SCAN DFPT Γ-point phonons, permittivity and Born charges with their ground state (54 atoms, 12 k-points, further k-points of its own for the field's response): 3.1 min on 16 vCPUs (AMD EPYC).", "pydefect, finite-size charge corrections, 10 runs: 2 to 4 s each on 4 vCPUs (Intel Xeon), summing to 23 s.", "Its runs, timed or not, include those on the perfect crystal, and any on an element, but not those behind its hull of competing phases."]}}